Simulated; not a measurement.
{"formula": "Ca3Tl2Pb", "space_group": "Cmmm", "property": "Bader charges", "method": {"name": "r²SCAN, with Bader's analysis of the density", "program": "our DFT code", "known_error": "In our tests on over 100 crystals, our DFT code's and VASP's mean charges of an element differed by 0.01 e in the median, and by about 0.3 e at most, in perchlorates, where our DFT code's match a calculation with all the electrons."}, "notes": ["A Bader charge is not an oxidation state: in a salt it's usually smaller, and in an alloy it also counts how the atoms share the space.", "Our own script averages the atoms' charges, and gives any maximum of the density on a bond between two like atoms of a non-metal or metalloid to those atoms.", "Electrons between the atoms, as in an electride, count as an atom's unless the density has a maximum there.", "The values leave out spin–orbit coupling."], "values": {"mean_charges_e": {"Ca": 1.33, "Tl": -1.24, "Pb": -1.52}, "mean_basin_volumes_Å3": {"Ca": 15.7, "Tl": 41.2, "Pb": 45.2}}, "structure": {"cell": {"a": 5.535, "b": 16.753, "c": 3.772}, "sites": [["Ca", "2a", 0, 0, 0], ["Ca", "4i", 0, 0.3349, 0], ["Tl", "4j", 0, 0.1735, 0.5], ["Pb", "2c", 0.5, 0, 0.5]], "relaxed_in": "r²SCAN", "starting_structure": "a calculated one from the Alexandria database"}, "ground_state": {"method": "r²SCAN", "program": "our DFT code", "energy_above_hull_meV_per_atom": 4, "magnetic_order": "none"}, "run_times": {"this_property": ["Our DFT code, r²SCAN single point with Bader charges (6 atoms, 486 k-points): 21 s on 4 vCPUs (Intel Xeon)."]}}